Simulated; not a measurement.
{"formula": "As2S3", "space_group": "P-1", "property": "point defect", "of": {"defect": "Cl on S's site", "site": ["S", "2i", 0.311, 0.7761, 0.6228]}, "method": {"name": "HSE06 supercell at one k-point, with the atoms held where r²SCAN+rVV10 left them after a search in PBEsol, and corrected for its size", "program": "VASP 6.6.1, with our DFT code for the band gap and the permittivities, and pydefect 0.10.1 for the correction", "known_error": "Twenty donors' levels were 0.13 eV from measured ones on average, but the eight deeper than 0.1 eV were 0.3 off and the worst 1.2."}, "notes": ["Only the nearest neighbours are listed, so longer bonds may be left out.", "The remaining notes are on the crystal's structure and ground state.", "A real form can lie above another if it is made at high pressure or temperature. DFT can also misrank two forms, as r²SCAN puts rutile above anatase, and hcp Co above bcc.", "The gap in r²SCAN+rVV10 is typically 20 to 30% too narrow, by our tests."], "caution": "Some of these results are doubtful; see the notes after them.", "structure": {"cell": {"a": 5.759, "b": 8.807, "c": 10.266, "alpha": 77.9, "beta": 76.19, "gamma": 89.85}, "sites": [["As", "2i", 0.0648, 0.1369, 0.3318], ["As", "2i", 0.1881, 0.8271, 0.1626], ["As", "2i", 0.3766, 0.6764, 0.8339], ["As", "2i", 0.3911, 0.3616, 0.6723], ["S", "2i", 0.0543, 0.2759, 0.6262], ["S", "2i", 0.0985, 0.0804, 0.1213], ["S", "2i", 0.2475, 0.4236, 0.881], ["S", "2i", 0.2427, 0.3802, 0.2523], ["S", "2i", 0.311, 0.7761, 0.6228], ["S", "2i", 0.4986, 0.1182, 0.7556]], "relaxed_in": "r²SCAN+rVV10", "starting_structure": "a measured one from the Crystallography Open Database"}, "values": {"host_band_gap_eV": 2.64, "stable_charges": [1, 0, -1], "transition_levels": [{"charges": "+1/0", "above_valence_band_eV": 1.1, "below_conduction_band_eV": 1.54}, {"charges": "0/-1", "above_valence_band_eV": 1.59, "below_conduction_band_eV": 1.05}]}, "ground_state": {"method": "r²SCAN+rVV10", "program": "our DFT code", "energy_above_hull_meV_per_atom": 6, "magnetic_order": "none"}, "notes_on_the_results": {"notes": ["Charges from +1 to −1 were calculated, in a supercell of 60 atoms whose images lie 10.5 Å apart. There, at one mean-value k-point, away from Γ, VASP relaxed eleven defect structures with PBEsol, and then, with r²SCAN+rVV10, the best at each charge that the defect held. A relaxation stops, often at its first step in the second functional, once it is predicted to gain under 4 meV more in the first or 8 meV in the second, and that gain is counted. One that runs out of steps may have up to 50 meV left. The size correction (after Kumagai and Oba) uses a static permittivity of 5.6 to 9.5 by axis. Of three sites it is on the one that is lowest at a charge of +1, by 0.11 and 0.22 eV in PBEsol. Its other charges were started only there, and on another site its levels may differ. Of the six sites that S has, only three were calculated.", "VASP then ran HSE06 on three of the defect's structures and on the perfect cell, with the atoms held. Those are the states that were stable in r²SCAN or might become so, and the hybrid hasn't tested any other charge. The valence-band top is the perfect cell's highest level, moved by r²SCAN's step from its k-point to the true top, and the gap of 2.6 eV is HSE06's by our DFT code.", "As the Fermi level rises through the gap, the defect's charge goes from +1 to 0, then −1. (+1/0) lies 1.10 eV above the valence-band top and 1.54 eV below the conduction-band bottom. (0/−1) lies 1.59 eV above the valence-band top and 1.05 eV below the conduction-band bottom.", "Counting from the valence-band top, the study from r²SCAN+rVV10's energies, in the same gap, has (+1/0) at 1.11 eV; (0/−1) at 1.44 eV.", "At a charge of +1, it has 1 As at 2.25 Å, where S had 2 As at 2.28 Å (of which 1 As is now 3.17 Å away), and one As atom has moved 0.9 Å away from the defect's site. At a charge of 0, with one unpaired electron and 68% of the atoms' spin on one As, it has 1 As at 2.26 Å, where S had 2 As at 2.28 Å (of which 1 As is now 3.15 Å away), and lies 0.3 Å off the site. At a charge of −1, it has 3 As at 2.60 to 2.81 Å and 2 S at 3.11 to 3.14 Å, where S had 2 As at 2.28 Å and 1 S at 3.32 Å (of which 1 As is now 3.38 Å away), and lies 1.5 Å off the site, and one As atom has moved 1.0 Å towards the defect's site.", "HSE06 often makes so wide a gap too narrow, by a few tenths of an eV or, in the widest, by over 2 eV, so levels may lie further from one edge or both than is given, and one just inside the true gap may be missed.", "The remaining notes are on the crystal's structure and ground state.", "The crystal lies 6 meV per atom above another structure of this formula, a measured one (COD 9008211) in space group P2_1/c."]}, "run_times": {"this_property": ["Our DFT code, r²SCAN single point (20 atoms, 24 k-points): 14 s on 4 vCPUs (AMD EPYC).", "Our DFT code, r²SCAN single point (20 atoms, 84 k-points): 11 s on 16 vCPUs (AMD EPYC).", "Our DFT code, r²SCAN single point with band energies, 4 runs (20 atoms): from 8 s (24 k-points, bands at 30 k-points) to 17 s (24 k-points, bands at 85 k-points) on 16 vCPUs (AMD EPYC), summing to 44 s.", "Our DFT code, HSE06 single point with band energies (20 atoms, 24 k-points, bands at 3 k-points): 2.2 min on 32 vCPUs (AMD EPYC).", "Our DFT code, r²SCAN DFPT Γ-point phonons, permittivity and Born charges with their ground state (20 atoms, 36 k-points, further k-points of its own for the field's response): 1.7 min on 16 vCPUs (AMD EPYC).", "pydefect, finite-size charge corrections, 12 runs: 2 to 3 s each on 4 vCPUs, summing to 27 s.", "Its runs, timed or not, include those on the perfect crystal, and the semilocal search for the defect's structures."]}}